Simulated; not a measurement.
{"material": "Cmcm VB(010) on P-3m1 PdTe₂(0001)", "family": "joints between two conductors", "design": {"substrate": "PdTe2", "film": "VB", "fit": 1}, "method": "One abrupt interface between two stoichiometric slabs in vacuum, at 0 K, with the film strained to the substrate. Indices are on the axes of each space group's standard setting. Each crystal was relaxed beforehand in r²SCAN+rVV10 in VASP. The learned potential PET-MAD ranked its faces and endings, and with D3 chose the arrangement, and but for magnetic metals and some other magnets set the film's thinning and inner displacements and each slab's far face, which DFT holds as they are. r²SCAN+rVV10 in our DFT code (PAW, 480 eV, dipole correction) relaxed up to 6 Å on each side of the interface, and the same atoms of each slab alone, for up to three pairs of endings. The values are those of the pair with the highest work of separation less the cost of its two cuts, which is the potential's less what the bare slabs gain in DFT.", "check_against_measurements": {"summary": "The works were compared with published values for 30 pairs. The 6 pairs of solid elements, whose values rest on estimated surface energies, were 0.27 J/m² off (root mean square), but the 24 of a metal on a carbide, nitride or boride, mostly measured as liquid drops and then raised by 28% (the median by which the solid metals' calculated surface energies exceed their liquids' measured surface tensions), were 1.3 J/m² too high on average, and their differences hardly beat predicting none (1.15 against 1.26 J/m²). The work functions of 41 faces, nearly all of elements, were 0.31 eV off, and 0.11 eV too low on average. Works between other compounds, and the distance, are unchecked. About a fifth of the library was added after this comparison: most of its magnets, ordered alloys and semimetals, every crystal of over 24 atoms, and those with Pr, Nd or a noble gas.", "properties": {"work of separation": {"bar": "missed, with an error in a change of 1.18 J/m², against a bar of 0.45 and 1.44 for predicting no change", "least_change_taken_as_resolved": "1.45 J/m²"}, "contact potential": {"bar": "missed, with an error in a change of 0.41 eV, against a bar of 0.30 and 0.82 for predicting no change", "least_change_taken_as_resolved": "0.45 eV"}}}, "warnings": ["Nothing tests how far the two crystals would react in time, or whether this interface could be grown. Other faces, endings or oxygen contents can give very different values."], "caution": "Some of these results are doubtful; see the notes after them.", "substrate": {"formula": "PdTe2", "space_group": "P-3m1", "lattice_lengths_A": [4.056, 4.056, 5.169], "face": "(0001)", "cells_in_the_ending": 1, "outer_planes_before_relaxing": "Te, Pd at 1.4 Å, Te at 2.7 Å", "on_the_relaxed_bare_face": "each element's outermost atom lies at a depth of 0.0 Å for Te and 1.4 Å for Pd", "bare_work_function_eV": 4.88}, "film": {"formula": "VB", "space_group": "Cmcm", "lattice_lengths_A": [3.031, 7.999, 2.955], "face": "(010)", "cells_in_the_ending": 1, "outer_planes_before_relaxing": "V, B at 0.7 Å, B at 1.7 Å, V at 2.4 Å", "on_the_relaxed_bare_face": "each element's outermost atom lies at a depth of 0.0 Å for V and 0.7 Å for B", "note": "The lattice lengths are the unstrained crystal's, and the bare levels the strained film's.", "bare_work_function_eV": 4.23}, "fit": "5 cells of VB(010) on 3 of PdTe₂(0001), with [101] along [11-20], in 42.7 Å² and 87 atoms; the film is strained by +0.0% and −4.5% in the plane and +0.9% along its normal", "values": {"work_of_separation_J_per_m2": 2.93, "shortest_distance_across_A": 2.62, "contact_potential_eV": -0.65}, "standard_errors": {}, "definitions": {"work_of_separation_J_per_m2": "The energy to part the interface into two relaxed slabs, with the film still strained.", "shortest_distance_across_A": "The shortest distance between an atom of the substrate and one of the film.", "contact_potential_eV": "The film's work function less the substrate's, on the bare faces that join."}, "search": ["the learned potential PET-MAD, with D3's dispersion, relaxed 32 placings of 2 pairs of endings, and has a work of separation of 3.09 J/m² for this one", "PdTe₂ ends, before relaxing and in one cell of its face, in Te, Pd at 1.4 Å, Te at 2.7 Å", "VB ends, before relaxing and in one cell of its face, in V, B at 0.7 Å, B at 1.7 Å, V at 2.4 Å"], "other_endings": [], "bonding": "shortest distance across 2.62 Å (B–Te, the film's atom first); contacts within 1.17 times their covalent radii and 0.7 Å of both atoms' shortest: V–Te 23.4 per nm² at 2.68–2.90 Å", "structure": {"cell_A": [[4.056, 0.0, 0.0], [-2.028, 10.537, 0.0], [0.0, 0.0, 40.32]], "symbols": "Te Pd Te Te Pd Te Te Pd Te Te Pd Te Te Pd Te Te Pd Te Te Pd Te Te Pd Te Te Pd Te V B B V V B B V V B B V V B B V V B B V V B B V V B B V V B B V V B B V V B B V V B B V V B B V V B B V V B B V V B B V", "substrate_atoms": 27, "positions_from_the_learned_potential_A": [[2.03, 1.17, 7.21], [2.03, 10.54, 8.58], [-0.0, 2.34, 9.92], [2.03, 1.17, 12.39], [0.0, 0.0, 13.75], [0.0, 2.34, 15.12], [2.2, 1.1, 17.55], [-1.84, 10.46, 18.9], [0.75, 1.98, 20.84], [-0.0, 4.68, 7.21], [2.03, 3.51, 8.58], [2.02, 5.85, 9.92], [0.0, 4.68, 12.39], [2.03, 3.51, 13.75], [2.03, 5.85, 15.12], [-0.28, 4.65, 17.6], [1.77, 3.41, 18.73], [0.83, 5.83, 20.93], [2.03, 8.2, 7.21], [-0.0, 7.02, 8.58], [-0.0, 9.37, 9.92], [2.03, 8.2, 12.39], [0.0, 7.02, 13.75], [0.0, 9.37, 15.12], [2.08, 8.16, 17.42], [-0.03, 7.04, 18.72], [0.3, 9.23, 20.38], [-0.25, 2.8, 33.11], [3.8, 0.69, 32.48], [0.76, 1.74, 31.49], [-1.27, 10.18, 30.78], [0.76, 1.75, 29.15], [2.79, 1.75, 28.46], [-0.25, 2.8, 27.46], [3.8, 0.69, 26.76], [-0.25, 2.79, 25.15], [3.8, 0.68, 24.4], [0.76, 1.75, 23.53], [-1.25, 10.22, 22.62], [-0.25, 7.01, 33.11], [-0.25, 4.9, 32.48], [0.76, 5.96, 31.49], [0.76, 3.85, 30.78], [0.76, 5.96, 29.15], [2.79, 5.96, 28.46], [-0.25, 7.02, 27.46], [-0.25, 4.91, 26.78], [-0.26, 7.03, 25.14], [-0.26, 4.9, 24.46], [0.77, 5.95, 23.57], [0.75, 3.85, 22.79], [1.77, 4.91, 33.11], [1.77, 2.8, 32.48], [2.79, 3.85, 31.49], [2.79, 1.75, 30.78], [2.79, 3.86, 29.15], [0.76, 3.86, 28.46], [1.77, 4.91, 27.46], [1.77, 2.8, 26.77], [1.78, 4.91, 25.16], [1.78, 2.8, 24.44], [2.79, 3.86, 23.47], [2.78, 1.77, 22.74], [1.77, 0.69, 33.11], [-0.25, 9.12, 32.48], [0.76, 10.17, 31.49], [0.76, 8.07, 30.78], [0.76, 10.18, 29.15], [-1.27, 10.18, 28.46], [1.77, 0.69, 27.46], [-0.25, 9.12, 26.76], [1.78, 0.68, 25.13], [-0.26, 9.13, 24.36], [0.76, 10.18, 23.43], [0.74, 8.01, 22.72], [1.77, 9.12, 33.11], [1.77, 7.01, 32.48], [-1.27, 8.07, 31.49], [2.79, 5.96, 30.78], [-1.27, 8.07, 29.15], [0.76, 8.07, 28.46], [1.77, 9.12, 27.46], [1.77, 7.02, 26.77], [1.77, 9.13, 25.1], [1.78, 7.02, 24.43], [-1.28, 8.07, 23.42], [2.81, 5.95, 22.77]], "relaxed_positions_A": [[2.03, 1.17, 7.21], [2.03, 10.54, 8.58], [-0.0, 2.34, 9.92], [2.03, 1.17, 12.39], [0.0, 0.0, 13.75], [0.0, 2.34, 15.12], [2.21, 1.06, 17.5], [-1.84, 10.47, 18.87], [0.74, 1.96, 20.89], [-0.0, 4.68, 7.21], [2.03, 3.51, 8.58], [2.02, 5.85, 9.92], [0.0, 4.68, 12.39], [2.03, 3.51, 13.75], [2.03, 5.85, 15.12], [-0.33, 4.61, 17.64], [1.73, 3.34, 18.73], [0.82, 5.88, 20.95], [2.03, 8.2, 7.21], [-0.0, 7.02, 8.58], [-0.0, 9.37, 9.92], [2.03, 8.2, 12.39], [0.0, 7.02, 13.75], [0.0, 9.37, 15.12], [2.08, 8.14, 17.42], [-0.04, 7.02, 18.71], [0.27, 9.23, 20.37], [-0.24, 2.81, 33.14], [3.82, 0.71, 32.52], [0.77, 1.76, 31.53], [-1.25, 10.19, 30.81], [0.77, 1.76, 29.19], [2.8, 1.76, 28.49], [-0.24, 2.82, 27.5], [3.81, 0.71, 26.79], [-0.24, 2.81, 25.16], [3.81, 0.7, 24.42], [0.78, 1.77, 23.55], [-1.24, 10.24, 22.63], [-0.24, 7.03, 33.14], [-0.24, 4.92, 32.52], [0.77, 5.98, 31.53], [0.77, 3.87, 30.81], [0.77, 5.98, 29.19], [2.8, 5.98, 28.49], [-0.24, 7.03, 27.5], [-0.24, 4.92, 26.81], [-0.24, 7.05, 25.16], [-0.25, 4.92, 24.47], [0.78, 5.97, 23.58], [0.78, 3.88, 22.79], [1.79, 4.92, 33.14], [1.79, 2.81, 32.52], [2.8, 3.87, 31.53], [2.8, 1.76, 30.81], [2.8, 3.87, 29.19], [0.77, 3.87, 28.49], [1.79, 4.92, 27.5], [1.79, 2.81, 26.8], [1.79, 4.92, 25.18], [1.79, 2.82, 24.46], [2.8, 3.87, 23.48], [2.79, 1.78, 22.75], [1.79, 0.71, 33.14], [-0.24, 9.14, 32.52], [0.77, 10.19, 31.53], [0.77, 8.08, 30.81], [0.77, 10.19, 29.19], [-1.26, 10.19, 28.49], [1.79, 0.71, 27.5], [-0.24, 9.14, 26.79], [1.79, 0.7, 25.15], [-0.25, 9.15, 24.38], [0.78, 10.21, 23.44], [0.76, 8.04, 22.72], [1.79, 9.14, 33.14], [1.79, 7.03, 32.52], [-1.25, 8.08, 31.53], [2.8, 5.98, 30.81], [-1.25, 8.09, 29.19], [0.77, 8.09, 28.49], [1.79, 9.14, 27.5], [1.79, 7.04, 26.8], [1.78, 9.14, 25.12], [1.8, 7.04, 24.45], [-1.26, 8.08, 23.44], [2.81, 5.97, 22.77]], "largest_force_eV_per_A": 0.024}, "notes_on_the_results": {"warnings": ["The joined cell has rearranged, moving an atom of Te in PdTe₂ by 1.4 Å, and another search could end elsewhere."]}, "run_times": ["structure search with the learned potential PET-MAD and D3 (87 atoms): 241 s on 16 vCPUs (AMD EPYC).", "r²SCAN+rVV10 relaxation of a slab in our DFT code, 3 runs (27 to 87 atoms): 28 to 219 s each on 16 vCPUs (AMD EPYC).", "r²SCAN+rVV10 single point of a slab in our DFT code, 3 runs (27 to 87 atoms): 34 to 165 s each on 16 vCPUs (AMD EPYC)."]}